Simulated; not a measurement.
{"formula": "Ti6Co2Pt", "space_group": "Immm", "property": "orbital make-up of the electronic states", "method": {"name": "r²SCAN, with Löwdin's projections of the states", "program": "our DFT code", "known_error": "In our tests on 61 crystals, our DFT code and VASP agreed within 0.05 eV on a centre and 1 point on a share nine times in ten, but another choice of orbitals often changes a share by 10 to 60% of itself, and typically moves a centre by 0.1 eV, or by 0.3 for an early metal's d and 0.7 for a metal's p."}, "notes": ["Our DFT code projects the states on free atoms' orbitals, made orthogonal by Löwdin's method, and our own script averages over energy, so counts and shares are approximate.", "A shell's centre is the mean energy of the middle 80% of its filled states, over all its element's atoms, and its marks are the means around their 10% and 90% points. Its count includes its share of the bonds, so a formally empty shell has one too.", "Energies are from the Fermi level, and states are counted down to −12 eV, or −17 for Ti 3d. A shell may have gaps between its marks, so its centre is a mean and needn't be a level. Weight in a distant band can pull a mark far out, and the centre too.", "Densities of states are of both spins, and are converged to about 5%, except beside narrow peaks and in dips. Those at the Fermi level are averaged over about 0.1 eV, so beside a steep edge they take in its tail.", "The rest of the states lies in shells that aren't named, such as most elements' outer s, or in no orbital, as between the atoms. Most metals' empty p shells aren't projected on, so their neighbours' counts and shares take in part of that weight.", "These states are calculated without spin–orbit coupling, which would split Pt 5d.", "The remaining notes are on the crystal's structure and ground state.", "r²SCAN puts the magnetic metals Cr, Fe and Co too low in energy beside many of their compounds, so one that has been made can seem unstable, most of all where that element is among its competing phases."], "structure": {"cell": {"a": 8, "b": 8.155, "c": 8.427}, "sites": [["Ti", "8l", 0, 0.2118, 0.1745], ["Ti", "8m", 0.2953, 0, 0.2398], ["Ti", "8n", 0.3138, 0.2916, 0], ["Co", "4e", 0.152, 0, 0], ["Co", "4i", 0, 0, 0.3575], ["Pt", "2b", 0, 0.5, 0.5], ["Pt", "2d", 0.5, 0, 0.5]], "relaxed_in": "r²SCAN", "starting_structure": "a calculated one from the Alexandria database"}, "values": {"filled_shells": {"Ti 3d": {"electrons_per_atom": 2.9, "centre_eV": -1.72, "lower_mark_eV": -4.1, "upper_mark_eV": -0.3}, "Co 3d": {"electrons_per_atom": 7.9, "centre_eV": -2.32, "lower_mark_eV": -3.3, "upper_mark_eV": -1.1}, "Pt 5d": {"electrons_per_atom": 8.8, "centre_eV": -4.48, "lower_mark_eV": -5.1, "upper_mark_eV": -3.0}}, "states_at_the_fermi_level_per_eV_per_atom": 0.88, "mean_states_per_eV_per_atom_in_ranges_from_the_fermi_level": {"−1.5 to 0 eV": 1.05, "−0.3 to 0 eV": 0.94, "0 to 0.3 eV": 0.88, "0 to 1.5 eV": 1.36}, "shares_at_the_fermi_level_percent": {"Ti 3d": 75, "Co 3d": 10, "Pt 5d": 2, "the rest": 14}, "states_at_the_fermi_level_per_eV_per_atom_of_its_element": {"Ti 3d": 0.99, "Co 3d": 0.39, "Pt 5d": 0.13}}, "ground_state": {"method": "r²SCAN", "program": "our DFT code", "energy_above_hull_meV_per_atom": 116, "magnetic_order": "none"}, "notes_on_the_results": {"notes": ["Within 1.5 eV of the Fermi level the density of states, per eV and atom and averaged over about 0.1 eV, is highest (1.72) at +0.65 eV. Within 1.5 eV of the Fermi level it is lowest (0.79) at +0.10 eV."]}, "run_times": {"this_property": ["Our DFT code, r²SCAN single point with density of states (18 atoms, 6×6×6 k-mesh, 12×12×12 k-mesh for the density of states): 2.5 min on 16 vCPUs (Intel Xeon)."]}}